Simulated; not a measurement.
{"fragment": "CH2CH2OH", "formula": "C2H5O", "covered_by": "Cl*, 6 in the cell, or 5.9 a nm²", "face": "Ru(0001)", "about": "Part of a network of reactions for the thermal atomic layer deposition of Ru on itself. The slab was cut from the crystal at rev-vdW-DF2's lattice (a = 2.711, c = 4.276 Å), and is 6.4 Å thick, with its lowest 50% of atoms held. In rev-vdW-DF2's tests of this slab with Cl, CO and an adatom, a finer k-mesh than the energies' moved an energy of adsorption by up to 0.01 eV (0.5%), a wider cell (where the site was the same) by 0.01 eV (0.6%), and more held layers by 0.07 eV (3.3%), where the percentages are of those energies' mean size.", "method": "Plane-wave PAW DFT in our DFT code. rev-vdW-DF2 made the structures and vibrations, from starts that learned potentials proposed, and r²SCAN+rVV10, optB88-vdW and RPBE are single points on those structures. optB88-vdW is close kin to rev-vdW-DF2, so their agreement shows little. RPBE has no dispersion, so it binds large fragments too weakly, to the slab and to each other. A star marks what is adsorbed. Energies are electronic, with no zero-point energy unless they say so. PET-MAD ran with D3 dispersion. The slab is Ru64, with its lowest 32 atoms held, in a cell of 1.02 nm² by 22.5 Å, with a dipole correction. Its k-mesh is 2×2 shifted for structures and 3×3 shifted for energies, which are extrapolated from a Gaussian smearing of 0.2 eV. Each energy had a search for lower electronic states. rev-vdW-DF2's also tested for a magnet, and the other methods have spin only where it found one. In a bond or a structure the slab's atoms are marked (s) and the layer's (l), and z is from the slab's highest atom under the layer alone. Atoms count as bonded within 1.22 times the sum of their covalent radii plus 0.1 Å, and hollows of different stacking aren't told apart. Wavenumbers are with the slab held still, so by the reduced mass the stretch of a bond to one of its atoms is too low, by up to about half where that atom is much the lighter. The layer is held still too, so the stretch of a heavy atom's bond to one of its light atoms can be several times too low. The layer's copies are spectators, and whatever the equation names is added to them. Every structure has that same count, which stay whole on the slab but are arranged anew, and its energy is taken against the layer alone, as its own search arranged it, which needn't be the lowest way. What is added can squeeze the spectators into the rest of a small cell, which can cost more than on a wide face at this coverage. Only a metal atom that is added, bare or in a complex, may bond to spectators, and not if one of its ligands is their like. Any other bond to one counts as another species, and so as another step. Whether such a layer would form, or last at a process's temperature, isn't tested here.", "the_layer_alone_in_rev-vdW-DF2": {"copies_by_their_bonds": {"Cl to 3 Ru": 4, "Cl to 2 Ru": 2}}, "known_errors": ["Against 9 binding energies of H, O and small molecules on Ru, Rh and Ir, derived from measurements, the mean absolute error was 0.33 eV (29% of the mean size) in rev-vdW-DF2, 0.49 (43%) in r²SCAN+rVV10, 0.33 (29%) in optB88-vdW and 0.29 (25%) in RPBE. In rev-vdW-DF2, all of them were too strong. RPBE's error is mostly that of NH₃ and two alkanes, which it binds too weakly or not at all. In rev-vdW-DF2, 7 differences between them of over 0.2 eV (0.61 on average) were 25% off, and 100% had the right sign. So rev-vdW-DF2 missed our pass mark (0.2 eV and 25%, with differences under 50% off and 85% right in sign). Trends between faces are barely tested. No measured case had a halogen, a precursor or a large ligand, or was on Mo or a compound.", "That check is of clean faces. Among spectators only two values were checked, water's binding among O on Ru and CO's barrier to burning among O on Rh (with 0.44 of a layer, against the measured 0.5), and the mean absolute error was 0.18 eV (20% of the mean size) in rev-vdW-DF2, 0.33 (37%) in r²SCAN+rVV10, 0.18 (21%) in optB88-vdW and 0.27 (30%) in RPBE. These are too few for a pass.", "A lower arrangement may exist. A fragment that is no step's reactant has seldom had such a start.", "Of 161 random states and tops on covered faces, a search twice as long from another seed found one lower by over 0.1 eV for 29 (18%), by 1.12 eV at most, and only a higher one for 25. It found one for 1 of the 2 that had none.", "In 14 random cases with no spin in the narrower cells, VASP's r²SCAN+rVV10 gave the saddles' heights over their two ends within 0.008 eV of this program's on average (1.0% of their mean size), and 0.04 eV at worst."], "search": "The learned potential PET-MAD relaxed 72 starts, and then 32 changes to the lowest. Some were set aside, as it bonded to a spectator (19 starts); it broke up (2 starts). Another learned potential relaxed the lowest again. DFT relaxed 5 of the proposed structures.", "reaction": "2 CH4(g) + H2O(g) → CH2CH2OH* + 2.5 H2(g)", "its_energy_eV": {"covered": {"rev-vdW-DF2": 1.33, "r²SCAN+rVV10": 1.4, "optB88-vdW": 1.2, "RPBE": 2.75, "range": "1.55 eV, 93% of their mean size (0.20 eV without RPBE)", "signs": "agree"}, "clean": {"rev-vdW-DF2": 1.19, "r²SCAN+rVV10": 1.17, "optB88-vdW": 1.22, "RPBE": 2.5}}, "rise_from_the_clean_face_eV": {"rev-vdW-DF2": 0.14, "r²SCAN+rVV10": 0.23, "optB88-vdW": -0.02, "RPBE": 0.25, "range": "0.27 eV, 169% of their mean size (0.25 eV without RPBE)", "signs": "too near zero to tell"}, "in_rev-vdW-DF2": {"bonded": "C to 1 Ru; O to 1 Ru", "bonded_on_the_clean_face": "C to 2 Ru; H to 1 Ru; O to 1 Ru", "bonds_to_the_slab_Å": {"C1–Ru(s)": [2.16], "O7–Ru(s)": [2.14]}, "own_bonds_Å": {"C1–H2": 1.1, "C1–H3": 1.1, "C1–C4": 1.51, "C4–H5": 1.1, "C4–H6": 1.1, "C4–O7": 1.46, "O7–H8": 1.0}, "bader_charge_e": -0.16, "bader_charges_e": {"C1": -0.2, "H2": 0.0, "H3": 0.02, "C4": 0.43, "H5": 0.04, "H6": 0.02, "O7": -1.07, "H8": 0.59}, "work_function_eV": {"the_layer_alone": 5.26, "with_it": 5.06}, "wavenumbers_cm-1": "140 145 176 241 326 393 465 612 673 853 905 1000 1056 1126 1219 1314 1335 1377 1439 2921 2932 2977 3019 3123", "to_the_nearest_spectators_Å": ["H8–Cl(l) 2.01", "H5–Cl(l) 2.64", "H2–Cl(l) 2.91"], "structure_Å": "C1 0.00 0.00 2.17; H2 -0.88 -0.62 2.40; H3 0.88 -0.54 2.56; C4 -0.10 1.34 2.85; H5 0.88 1.83 2.93; H6 -0.52 1.26 3.87; O7 -0.95 2.30 2.15; H8 -1.90 2.29 2.48; Ru(s) 0.30 0.03 0.03; Ru(s) -1.02 2.36 0.01; Cl(l) -3.88 2.63 2.37; Cl(l) 1.64 4.15 1.94; Cl(l) -3.75 -0.84 1.92"}, "run_times": ["a search for a fragment's layers with the learned potential PET-MAD (77 atoms): 969 s on 16 vCPUs (AMD EPYC).", "anneals by molecular dynamics, and relaxations with a learned potential, and not DFT (70 atoms): 92 s on one shared H100.", "relaxations with a learned potential, and not DFT, 2 runs (70 to 78 atoms): 1 to 2 s each on one shared H100.", "rev-vdW-DF2 relaxation of a slab in our DFT code, 9 runs (70 to 78 atoms): 33 to 507 s each on 16 vCPUs (AMD EPYC, Intel Xeon).", "rev-vdW-DF2 single point on a slab in our DFT code, with a search for lower electronic states, 3 runs (70 to 78 atoms): 41 to 237 s each on 16 vCPUs (AMD EPYC, Intel Xeon).", "a search for a fragment's poses with the learned potential PET-MAD (72 atoms): 469 s on 16 vCPUs (AMD EPYC).", "a search for a fragment's poses among spectators with the learned potential PET-MAD (78 atoms): 312 s on 16 vCPUs (AMD EPYC).", "r²SCAN+rVV10 single point on a slab in our DFT code, with a search for lower electronic states, 2 runs (70 to 78 atoms): 159 to 325 s each on 16 vCPUs (Intel Xeon).", "optB88-vdW single point on a slab in our DFT code, with a search for lower electronic states, 2 runs (70 to 78 atoms): 43 to 117 s each on 16 vCPUs (AMD EPYC, Intel Xeon).", "RPBE single point on a slab in our DFT code, with a search for lower electronic states, 2 runs (70 to 78 atoms): 26 to 50 s each on 16 vCPUs (AMD EPYC).", "rev-vdW-DF2 force constants of an adsorbate by finite differences in our DFT code, 2 runs (78 atoms): 375 to 383 s each on 16 vCPUs (AMD EPYC)."]}